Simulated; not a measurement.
{"formula": "GaAlN2", "space_group": "Pmc2_1", "property": "point defect", "of": {"defect": "Si on Ga's site"}, "method": {"name": "r²SCAN supercell at one k-point, searched from several starting structures in PBEsol, corrected for its size, and set against HSE06's band edges", "program": "VASP 6.6.1, with our DFT code for the band edges and the permittivity, and pydefect 0.10.1 for the correction", "known_error": "Twenty donors' levels were 0.15 eV from measured ones on average, but the seven deeper than 0.1 eV were 0.4 off and the worst 1.4; formation energies were 0.5 eV off for Schottky and Frenkel pairs, nearly all in halides, and a like calculation of neutral oxygen vacancies was 0.8 eV off."}, "notes": ["Charges from +1 to −1 were calculated, in a supercell of 64 atoms whose images lie 9.8 Å apart. There, at one mean-value k-point, away from Γ, VASP relaxed eight defect structures with PBEsol, and then, with r²SCAN, the best at each charge that the defect held. A relaxation stops, often at its first step in the second functional, once it is predicted to gain under 4 meV more in the first or 8 meV in the second, and that gain is counted. One that runs out of steps may have up to 50 meV left. The size correction (after Kumagai and Oba) uses a static permittivity of 8.6 to 9.7 by axis.", "The remaining notes are on the crystal's structure and ground state.", "The gap in r²SCAN is typically 20 to 30% too narrow, by our tests."], "caution": "Some of these results are doubtful; see the notes after them.", "structure": {"cell": {"a": 3.145, "b": 5.438, "c": 5.093}, "sites": [["Ga", "2a", 0, 0.1683, 0], ["Al", "2b", 0.5, 0.3342, 0.4995], ["N", "2a", 0, 0.1734, 0.385], ["N", "2b", 0.5, 0.3404, 0.8712]], "relaxed_in": "r²SCAN", "starting_structure": "an ordered model of a disordered alloy, made by putting other elements into a structure from the Materials Project or the Crystallography Open Database and relaxing it with the learned potential PET-OMat"}, "values": {"host_band_gap_eV": 4.38, "stable_charges": [1, 0], "transition_levels": [{"charges": "+1/0", "above_valence_band_eV": 4.33, "below_conduction_band_eV": 0.04, "kind": "shallow donor"}], "formation_energy_with_fermi_level_at_valence_band_top_eV": {"+1": -2.51, "0": 1.82}, "formation_energy_with_fermi_level_in_mid_gap_eV": -0.32, "growth_for_these_energies": {"favours_the_defect": "most", "chemical_potentials_from_elements_at_0_K_eV": {"Si": -1.25, "Ga": 0.0}, "in_equilibrium_with": ["elemental Ga", "solid AlN from the Materials Project", "solid Si₃N₄ from the Materials Project"]}}, "ground_state": {"method": "r²SCAN", "program": "our DFT code", "energy_above_hull_meV_per_atom": 3, "magnetic_order": "none"}, "notes_on_the_results": {"notes": ["Aligned by the mean electrostatic potential, HSE06's valence-band top lies 0.62 eV below r²SCAN's, and its conduction-band bottom 0.20 eV above r²SCAN's, whose gap is 3.57 eV with the supercell's settings. Unless it is said below, a deep level stays put while those edges move, so its depth changes by that edge's shift.", "The level (+1/0) is shallow: no deeper state of its electron was found by a search that began in PBEsol, and a hydrogen-like model with a calculated band mass of 0.26 free-electron masses binds it by roughly 0.044 eV.", "At a charge of +1, it has 4 N at 1.78 Å, where Ga had 4 N at 1.95 Å.", "These energies put the crystal 3 meV per atom above its competing phases of other formulas, which is within the functional's error, so it is taken as level with them, which narrows the chemical potentials' range or fixes them.", "With the Fermi level at the valence-band top, the formation energy is 8.04 eV at a charge of −1. By these runs that charge is never stable, and in a larger cell the defect may not keep it.", "N₂ is taken as no richer than at 1000 K and 1 bar, and all else is at 0 K. With the Fermi level less than 2.51 eV above the valence-band top its energy is below zero, so it would form until it had pushed the Fermi level back.", "Only the nearest neighbours are listed, so longer bonds may be left out. HSE06 often makes so wide a gap too narrow, by a few tenths of an eV or, in the widest, by over 2 eV, so levels may lie further from one edge or both than is given, and one just inside the true gap may be missed. The edges' error also passes into the formation energies of charged states, and of those with a shallow or localised carrier."]}, "run_times": {"this_property": ["Our DFT code, r²SCAN single point (8 atoms, 108 k-points): 5 s on 4 vCPUs (AMD EPYC).", "Our DFT code, HSE06 single point (8 atoms, 72 k-points): 9 s on 16 vCPUs (AMD EPYC).", "Our DFT code, r²SCAN single point with band energies (8 atoms, 250 k-points, bands at 4 k-points): 7 s on 4 vCPUs (AMD EPYC).", "Our DFT code, r²SCAN DFPT Γ-point phonons, permittivity and Born charges with their ground state (8 atoms, 108 k-points, further k-points of its own for the field's response): 10 s on 16 vCPUs (AMD EPYC).", "pydefect, finite-size charge corrections, 11 runs: 2 to 3 s each on 4 vCPUs (AMD EPYC), summing to 25 s.", "Its runs, timed or not, include those on the perfect crystal, and any on an element, but not those behind its hull of competing phases."]}}